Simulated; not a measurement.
{"formula": "Ho(OH)2Cl", "space_group": "P2_1/m", "property": "one free layer's structure and bands, and the energy to peel it off the crystal", "method": {"name": "r²SCAN+rVV10, with HSE06 for the gap that is marked so", "program": "our DFT code", "known_error": "In our tests its exfoliation energies lay within the wide scatter of measurements for three crystals and 35% under the one measurement for a fourth, the gaps of 11 monolayers were on average a fifth narrower than tunnelling spectra give on a substrate (which itself narrows them), and the ionisation energies of three dichalcogenides were within 0.15 eV of the usual values on a substrate, so that with the narrow gaps their affinities came out 0.4 to 0.6 eV too large, while wide-gap BN's ionisation energy was 1.5 eV too small. Those tests were all without HSE06."}, "notes": ["The layers touch through hydrogen atoms and may be held by hydrogen bonds, which hold none of the crystals in our tests.", "The band edges leave out the 4f levels of Ho, which may really lie in the gap and set the ionisation energy or the affinity.", "The layer's values leave out spin–orbit coupling.", "The shortest contact between the crystal's layers is H–Cl.", "The layer was relaxed with about 14 Å of vacuum between its images, keeping its symmetry, and wasn't tested for distortions or unstable vibrations. Its cell is converged to about 0.3% by its stress, with any steps made between relaxations in fixed cells.", "The space group and the ground state are the bulk crystal's, as are the sizes of the errors in the later notes, though their warnings about the method hold for the layer too.", "The remaining notes are on the crystal's structure and ground state.", "Ho is calculated as trivalent, with its 4f electrons held in the core, so their moment and levels are left out. Its PAW file is pslibrary's, regenerated with an added f projector that was set by agreement with VASP.", "The gap in r²SCAN+rVV10 is usually too narrow, but the 4f levels that are left out, above all Pr's and Tb's, can really lie inside a wide gap, and make the real one narrower still."], "caution": "Some of these results are doubtful; see the notes after them.", "structure": {"free_layer": {"layer_group_in_its_standard_setting": "p2_1/m11", "cell": {"a": 3.526, "b": 6.198, "gamma": 90.0}, "columns": ["element", "x", "y", "height_Å"], "atoms": [["Ho", 0.75, 0.2534, -0.709], ["Ho", 0.25, 0.7466, 0.709], ["O", 0.25, 0.9943, -1.049], ["O", 0.75, 0.6319, -0.571], ["O", 0.25, 0.3681, 0.571], ["O", 0.75, 0.0057, 1.049], ["H", 0.25, 0.9483, -1.97], ["H", 0.75, 0.6821, -1.482], ["H", 0.25, 0.3179, 1.482], ["H", 0.75, 0.0517, 1.97], ["Cl", 0.25, 0.3882, -2.65], ["Cl", 0.75, 0.6118, 2.65]], "relaxed_in": "r²SCAN+rVV10"}, "bulk_crystal": {"cell": {"a": 6.112, "b": 3.578, "c": 6.561, "beta": 106.97}, "sites": [["Ho", "2e", 0.2132, 0.25, 0.3863], ["O", "2e", 0.0506, 0.25, 0.6614], ["O", "2e", 0.6039, 0.25, 0.4095], ["H", "2e", 0.1496, 0.25, 0.8067], ["H", "2e", 0.6236, 0.25, 0.2683], ["Cl", "2e", 0.7321, 0.25, 0.9297]], "relaxed_in": "r²SCAN+rVV10", "starting_structure": "a measured one from the Crystallography Open Database"}}, "values": {"exfoliation_energy_meV_per_Å2": 51.1, "exfoliation_energy_meV_per_atom": 93, "layer_band_gap_eV": 5.03, "layer_gap_is_direct": true, "layer_valence_top_at": "Γ", "layer_conduction_bottom_at": "Γ", "layer_band_gap_hse06_eV": 5.83, "layer_ionisation_energy_eV": 7.63, "layer_electron_affinity_eV": 2.6, "layer_magnetic_order_without_4f_moments": "none", "layer_thickness_between_outermost_nuclei_Å": 5.3, "layer_strain_when_freed_percent": {"least": -1.4, "greatest": 1.4}, "layer_spacing_in_the_crystal_Å": 6.28, "shortest_contact_between_layers_Å": 2.45}, "ground_state": {"method": "r²SCAN+rVV10", "program": "our DFT code", "energy_above_hull_meV_per_atom": 0, "magnetic_order_without_4f_moments": "none"}, "notes_on_the_results": {"notes": ["Where the edges lie is less sure than the gap, since other valleys may come close.", "In HSE06, by our DFT code, at the same positions and without spin–orbit coupling, the layer's gap is 5.83 eV, direct or nearly so. The crystal's gap in HSE06 is 6.23 eV."]}, "run_times": {"this_property": ["Our DFT code, r²SCAN+rVV10 single point, 7 runs (12 atoms): from 8 s to 16 s (both of those: 140 k-points) on 4 vCPUs (AMD EPYC), summing to 79 s.", "Our DFT code, r²SCAN+rVV10 single point (12 atoms, 140 k-points): 9 s on 16 vCPUs (AMD EPYC).", "Our DFT code, r²SCAN+rVV10 relaxation in a fixed cell, 5 runs (12 atoms): from 7 s (28 k-points, cell with vacuum, 5 steps) to 13 s (140 k-points, 7 steps) on 16 vCPUs (AMD EPYC), summing to 49 s.", "Our DFT code, r²SCAN+rVV10 single point with band energies (12 atoms, 28 k-points, bands at 80 k-points, cell with vacuum): 13 s on 16 vCPUs (AMD EPYC).", "Our DFT code, r²SCAN+rVV10 single point with band energies (12 atoms, 28 k-points, bands at 12 k-points, cell with vacuum): 11 s on 4 vCPUs (AMD EPYC).", "Our DFT code, HSE06 single point with band energies (12 atoms, 18 k-points, bands at 2 k-points, cell with vacuum): 72 s on 16 vCPUs (AMD EPYC).", "Our DFT code, HSE06 single point (12 atoms, 48 k-points): 19 s on 16 vCPUs (AMD EPYC).", "Together these used 49 vCPU-minutes."]}}